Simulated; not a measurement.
{"formula": "HgO", "space_group": "Pnma", "property": "Seebeck coefficient against doping and temperature", "of": {"carriers": "electrons"}, "method": {"name": "Boltzmann equation at a constant relaxation time, on r²SCAN's bands with spin–orbit coupling and without rVV10", "program": "The DFT code and BoltzTraP2 26.3.1"}, "notes": ["BoltzTraP2 interpolated the bands from 415 k-points that symmetry leaves distinct, and misses further points near the edges by about 1 meV.", "Each mass is that of one parabolic band with as many electrons and the same conductivity or Seebeck coefficient.", "The values without an axis are for grains of all orientations side by side.", "While one sign of carrier conducts, the coefficient depends on how the relaxation time changes with energy, and not on its length. The second set of values has scattering in proportion to the density of states, which in doped crystals missed measurements by more, nearly always falling short, and sometimes had the wrong sign.", "The highest power factor is sought among the dopings of 10¹⁷ to 10²¹ per cm³ that give the coefficient the carriers' own sign, and leave the Fermi level within 0.5 eV of the gap.", "Doping only moves the Fermi level in the static crystal's bands, which is crude at 10²¹ per cm³. Phonon drag and polarons are left out, and whether the crystal can be so doped or so heated isn't calculated.", "The remaining notes are on the crystal's structure and ground state.", "The gap in r²SCAN+rVV10 is typically 20 to 30% too narrow, by our tests."], "caution": "Some of these results are doubtful; see the notes after them.", "values": {"net_doping_per_cm3": [1e+18, 1e+19, 1e+20, 1e+21], "seebeck_coefficient_microvolt_per_K": {"300 K": [-604, -406, -211, -45], "600 K": [-669, -471, -273, -82], "900 K": [-702, -506, -308, -110]}, "seebeck_coefficient_with_scattering_by_density_of_states_microvolt_per_K": {"300 K": [-595, -398, -210, -46], "600 K": [-672, -473, -276, -82], "900 K": [-706, -508, -309, -108]}, "seebeck_coefficient_by_axis_microvolt_per_K": {"a": {"300 K": [-602, -403, -207, -41], "600 K": [-663, -465, -267, -77], "900 K": [-696, -499, -300, -104]}, "b": {"300 K": [-632, -433, -234, -52], "600 K": [-692, -493, -294, -92], "900 K": [-713, -525, -326, -121]}, "c": {"300 K": [-600, -402, -210, -49], "600 K": [-674, -476, -279, -88], "900 K": [-711, -513, -315, -117]}}, "conductivity_over_relaxation_time_1e18_per_ohm_m_s": {"300 K": [0.024, 0.24, 2.4, 30], "600 K": [0.025, 0.25, 2.6, 30], "900 K": [0.027, 0.27, 2.8, 31]}, "conductivity_over_relaxation_time_by_axis_1e18_per_ohm_m_s": {"a": {"300 K": [0.047, 0.47, 4.7, 53], "600 K": [0.048, 0.49, 4.9, 53], "900 K": [0.05, 0.5, 5.1, 54]}, "b": {"300 K": [0.0071, 0.072, 0.77, 13], "600 K": [0.0094, 0.094, 0.98, 14], "900 K": [0.011, 0.11, 1.1, 14]}, "c": {"300 K": [0.017, 0.17, 1.7, 23], "600 K": [0.018, 0.18, 1.9, 24], "900 K": [0.02, 0.2, 2.1, 24]}}, "undoped_seebeck_coefficient_microvolt_per_K": {"900 K": -162}, "undoped_seebeck_coefficient_with_scattering_by_density_of_states_microvolt_per_K": {"900 K": -693}, "undoped_seebeck_coefficient_by_axis_microvolt_per_K": {"a": {"900 K": -449}, "b": {"900 K": 570}, "c": {"900 K": -736}}, "undoped_conductivity_over_relaxation_time_1e18_per_ohm_m_s": {"900 K": 0.0019}, "undoped_conductivity_over_relaxation_time_by_axis_1e18_per_ohm_m_s": {"a": {"900 K": 0.0028}, "b": {"900 K": 0.0019}, "c": {"900 K": 0.00097}}, "undoped_carriers_of_each_sign_per_cm3": {"900 K": 4.2e+16}, "fermi_level_above_the_conduction_band_bottom_eV": {"300 K": [-0.12, -0.06, 0.01, 0.2], "600 K": [-0.28, -0.16, -0.04, 0.2], "900 K": [-0.46, -0.28, -0.09, 0.19]}, "conductivity_mass_in_electron_masses": {"300 K": [1.2, 1.2, 1.2, 0.95], "600 K": [1.1, 1.1, 1.1, 0.93], "900 K": [1.0, 1.0, 1.0, 0.91]}, "seebeck_mass_in_electron_masses": {"300 K": [2.4, 2.4, 2.3, 1.5], "600 K": [2.0, 2.0, 1.9, 1.4], "900 K": [1.7, 1.7, 1.7, 1.4]}, "highest_power_factor_over_relaxation_time_1e10_W_per_m_K2_s": {"300 K": 11, "600 K": 26, "900 K": 41}, "doping_at_that_power_factor_per_cm3": {"300 K": 2e+20, "600 K": 4e+20, "900 K": 6e+20}, "seebeck_coefficient_at_that_power_factor_microvolt_per_K": {"300 K": -154, "600 K": -155, "900 K": -158}, "gap_of_these_bands_eV": 1.49}, "structure": {"cell": {"a": 6.642, "b": 5.484, "c": 3.519}, "sites": [["Hg", "4c", 0.1146, 0.25, 0.249], ["O", "4c", 0.3636, 0.25, 0.5857]], "relaxed_in": "r²SCAN+rVV10", "starting_structure": "a measured one from the Crystallography Open Database"}, "ground_state": {"method": "r²SCAN+rVV10", "program": "dft", "energy_above_hull_meV_per_atom": 0, "magnetic_order": "none"}, "notes_on_the_results": {"notes": ["The bands have a gap of 1.49 eV, against a gap of 1.51 eV without spin–orbit coupling.", "Within 0.3 eV of their bottom, the conduction bands have minima at a point near k = (0, 0.01, 0.09) (2 valleys). Here k is in the reciprocal axes of the conventional cell. Valleys with a barrier of under 15 meV between them count as one.", "The undoped values hang on the gap, and the coefficient above all on the assumption that electrons and holes have the same relaxation time. At 900 K they hold only for a perfect crystal, since a real one's defects can outnumber so few carriers. At 300 and 600 K the gap is too wide for the sums to give them."], "on_the_method": {"known_error": "In our only tests with gaps over 1 eV in r²SCAN, on three oxides and TiCoSb, whose gaps reach 2.2 eV, it fell short of all 14 measured coefficients, typically by a third."}}, "run_times": {"this_property": ["r²SCAN single point, 2 runs (8 atoms): 6 s (80 k-points) and 8 s (280 k-points) on 4 vCPUs (AMD EPYC).", "r²SCAN single point with band energies, 4 runs (8 atoms, 80 k-points): from 6 s (bands at 18 k-points) to 10 s (bands at 115 k-points) on 4 vCPUs (AMD EPYC), summing to 28 s.", "r²SCAN+SOC single point with band energies, 3 runs (8 atoms, 80 k-points): from 9 s (bands at 60 k-points) to 19 s (bands at 194 k-points) on 16 vCPUs (AMD EPYC), summing to 46 s.", "BoltzTraP2, band interpolation and Boltzmann transport (8 atoms, 6 bands, 415 irreducible k-points): 7 s on 4 vCPUs (AMD EPYC).", "BoltzTraP2, band interpolation and search for valleys (8 atoms, 6 bands, 415 irreducible k-points): 4 s on 4 vCPUs (AMD EPYC).", "Together these used 16 vCPU-minutes."]}}